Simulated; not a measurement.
{"formula": "Ca2MnRhO6", "space_group": "C2/m", "property": "band gap", "method": {"name": "HSE06, without phonons or spin–orbit coupling", "program": "dft", "known_error": "In our tests on 44 magnetic insulators of 3d metals, HSE06 missed the measured gap, mostly an edge of absorption, by 0.7 eV on average, and was usually too wide."}, "notes": ["The least direct gap is taken within one spin.", "HSE06's band edges were sought on its k-mesh, at points where the ground state's bands lie at or near their edges, and where its own levels pointed to a narrower gap. So a place that symmetry doesn't fix is usually taken from those bands, and is only rough.", "An atomic sphere holds only a third to three quarters of a 4d or 5d ion's spin.", "Coordinates of k are in the reciprocal axes of the conventional cell.", "The remaining notes are on the crystal's structure and ground state.", "r²SCAN+U can choose the wrong magnetic order, or give one to a crystal that really has none."], "caution": "Some of these results are doubtful; see the notes after them.", "values": {"band_gap_eV": 0.37, "gap_type": "indirect", "valence_top_at": "near k = (0.01, 0.46, −0.49)", "conduction_bottom_at": "Γ", "least_direct_gap_eV": 1.0, "least_direct_gap_at": "near k = (0.99, 0.4, −0.51)", "sizes_of_the_largest_moments_within_atomic_spheres_μB": {"Mn": 2.59, "Rh": 0.56}}, "structure": {"cell": {"a": 9.292, "b": 5.331, "c": 5.415, "beta": 125.81}, "sites": [["Ca", "4i", 0.2504, 0, 0.7383], ["Mn", "2a", 0, 0, 0], ["Rh", "2d", 0, 0.5, 0.5], ["O", "4i", 0.2434, 0, 0.1512], ["O", "8j", 0.0519, 0.2451, 0.296]], "relaxed_in": "r²SCAN+U (U = 1.7 eV on Mn)", "starting_structure": "a calculated one from the Alexandria database"}, "ground_state": {"method": "r²SCAN+U", "program": "dft", "energy_above_hull_meV_per_atom": 61, "band_gap_eV": 0.0, "magnetic_order": "ferromagnetic"}, "notes_on_the_results": {"notes": ["Those differ slightly, which adds to the error of any difference between the runs, and can by itself fail a check.", "Both edges belong to the minority spin.", "HSE06 can hold up moments and open a false gap in a compound of a 4d or 5d metal that is really a metal, as many ruthenates and molybdates are.", "The remaining notes are on the crystal's structure and ground state.", "Another structure of this formula, one from OQMD in space group P2_1/m, lies 25 meV per atom below the crystal.", "The crystal comes out as a metal with its U, which suits insulators: a U favours moments, and an order of charges or orbitals that would open a gap can be missed.", "The ground state leaves out spin–orbit coupling, which is strong on Rh, and can change or remove the moments, and with them the order and any gap."]}, "run_times": {"this_property": ["HSE06 single point with band energies, 4 runs (10 atoms, 5×5×5 k-mesh, spin-polarised): from 24 s to 47 s (both of those: bands at 14 k-points) on 16 vCPUs, summing to 2.4 min.", "PBEsol+U single point, 6 runs (10 atoms, 3×3×3 k-mesh, spin-polarised): 7 to 12 s each on 4 vCPUs (Intel Xeon), summing to 50 s.", "PBEsol+U search for the lowest filling of the orbitals (10 atoms, 3×3×3 k-mesh, spin-polarised, light settings): 30 s on 4 vCPUs (Intel Xeon).", "PBEsol+U single point (10 atoms, 3×3×3 k-mesh, spin-polarised): 9 s on 4 vCPUs (Intel Xeon).", "Together these used 44 vCPU-minutes."]}}